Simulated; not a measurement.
{"film": "amorphous Ta₃N₅", "guest": "In", "charge": "+3", "method": "Plane-wave PAW DFT in our DFT code, at Γ, in fixed periodic cells with one added atom of the guest. Many starts were proposed by a learned potential, and r²SCAN found every structure here, with a cutoff of 330 eV, coarse grids and a held total spin. Energies are single points at those structures, with a free spin and the program's search for lower electronic states, in r²SCAN, r²SCAN+rVV10 and PBEsol at 570 eV, and in HSE06 and DD-PBE0 at 510 eV. (The cutoffs are smooth, and the program's warnings quote their upper ends, 10% higher.) Another method may prefer another site, spin or path than r²SCAN's. DD-PBE0 is PBE0 with 1/ε∞ of exact exchange, here 0.11. A full shell with a wide gap was tested for a magnetic state only in r²SCAN. There is no spin–orbit coupling, and no thermal or zero-point term. A cell's highest filled and lowest empty Kohn–Sham levels are given where they lie at the guest, shifted for its images, which can put them outside the gap.", "cells": "The film is modelled by 5 periodic cells, with no surface, which were chosen from 8 for a low energy and a wide gap. They were quenched from the melt, with springs to keep hot anions from pairing: 3 by the learned potential NEP89, under 1 GPa, at a median of about 40 K/ps and 2 by the learned potential PET-MAD-S 1.6 at a median of about 300 K/ps. The learned potential PET-MAD-S 1.6 then annealed each briefly and kept whichever of 230 or more local disturbances lowered it, and r²SCAN+rVV10 relaxed it to zero stress. This record uses 2 of them.", "check_against_measurements": "This film and charge haven't been checked. In the method's main check, which it missed, singly charged ions' barriers in SiO₂ and As₂Se₃ were about a quarter too low. Six looser comparisons were from 56% too low to 31% too high, and four disputed or doubtful measurements were missed by factors of 2 to 9.", "known_errors": "Cells' barriers scatter by a median 21% of their mean. A missed chain leaves a barrier too high, and a missed site too low. Searched twice as hard from another seed, 11 barriers under 2.8 eV moved by a mean of 7% (37% at worst). Higher ones are usually too high: 11 moved by a mean of 12% (39% at worst), mostly downwards. The RPA, at r²SCAN's structures, differed from 113 full shells' barriers by a mean of 4%, and VASP's r²SCAN from 14 barriers by 1%. In cells four times as large, 9 barriers at charge +1 moved by a mean of 1.4%, and 3 other saddles weren't found again. Real films have rarer and deeper traps, and other defects, than a few small cells do.", "film_alone": {"atoms_in_a_cell": {"N": 70, "Ta": 42}, "density_g_per_cm3": 10.28, "r²SCAN_permittivity_at_Γ_as_a_median_of_three_cells": {"static": 42.15, "optical": 8.98}, "gap_at_Γ_eV": {"r²SCAN": 1.71, "r²SCAN+rVV10": 1.7, "PBEsol": 1.41, "HSE06": 2.33, "DD-PBE0": 2.14}}, "definitions": "A cell's barrier is the highest top on the lowest chain of hops found that takes the guest from its lowest site to a site at least 10 Å away, and counts from the lowest site. The search, in r²SCAN, pulled the guest from the low sites in many directions, ran elastic bands between some of them, converged the saddles that mattered, and relaxed to both sides of each. The other methods were run only at the first site and r²SCAN's one or two highest tops, so they can miss their own highest. It's that atom's own barrier, with no field and no other defect. The charge is the whole cell's, and the barrier has no correction for its images. The film's strain energy is that of its atoms as they stand, with the guest taken away, over the untouched film. Its lasting change compares the last site with the first, each emptied and relaxed. Two of the film's atoms count as bonded up to 0.33 Å over their covalent radii's sum, unless both are Si, Ge, B or P and they share two or more N, O or C neighbours. A bond is listed as broken or made only if their distance also changes by over 0.5 Å, and a metal's contacts with metals, Si or Ge aren't listed.", "this_charge's_mean_energy_over_the_stablest_at_mid-gap_eV": {"r²SCAN": 0.0, "HSE06": 0.0}, "mean_barrier_eV": {"r²SCAN": 4.0, "r²SCAN+rVV10": 3.98, "PBEsol": 3.41, "HSE06": 3.91, "DD-PBE0": 3.79}, "methods_spread_percent_of_r²SCAN's": 15, "methods_agree_on_the_cells'_order": true, "rates": {"about": "log₁₀ of the rate a second of such a move, from each method's mean barrier, with an assumed prefactor of 10¹³ a second, no field, and the film and the charge unchanged. An error of 0.2 eV is 1.5 powers of ten at 400 °C.", "100 °C": {"r²SCAN": -41.0, "r²SCAN+rVV10": -40.8, "PBEsol": -33.1, "HSE06": -39.8, "DD-PBE0": -38.2, "r²SCAN's_slowest_and_fastest_cells": [-47.4, -34.7]}, "400 °C": {"r²SCAN": -16.9, "r²SCAN+rVV10": -16.8, "PBEsol": -12.5, "HSE06": -16.3, "DD-PBE0": -15.4, "r²SCAN's_slowest_and_fastest_cells": [-20.5, -13.4]}}, "by_cell": {"cell 1": {"search": "6 paths that a learned potential proposed, 192 pulls and 11 bands met 70 sites and 22 converged saddles, in 9,338 force calls, of which the last 4,763 gained little or nothing.", "barrier_eV": {"r²SCAN": 4.47, "r²SCAN+rVV10": 4.47, "PBEsol": 3.82, "HSE06": 4.29, "DD-PBE0": 4.29}, "r²SCAN": {"lowest_site": {"film's_bonds_changed": "none", "neighbours_Å": "N 2.16, N 2.17, N 2.23, N 2.35", "guest's_Bader_charge_e": 1.7, "cell's_moment_μB": 0, "film's_strain_energy_eV": 1.92, "atoms_within_3.6_Å_of_the_guest_xyz": "N 1.73 -0.02 -1.29; N -0.39 -1.68 1.32; N -1.58 1.07 -1.16; N 1.11 1.99 0.57; N -2.34 0.35 1.59; N -2.43 -1.53 -0.97; Ta -3.07 0.14 -0.21; Ta 2.56 1.95 -1.00; Ta -1.38 -1.06 2.97; N 2.28 0.06 2.59; Ta 2.82 -1.73 -1.31"}, "highest_top": {"distance_from_the_lowest_site_Å": 10.9, "film's_bonds_changed_since_then": {"broken": {"Ta–N": 5}, "made": {"Ta–N": 7}}, "neighbours_Å": "N 2.04, N 2.05, N 2.09, N 2.49", "guest's_Bader_charge_e": 1.55, "cell's_moment_μB": 0, "film's_strain_energy_eV": 4.15, "atoms_within_3.6_Å_of_the_guest_xyz": "N -1.19 0.13 1.66; N 0.97 1.68 -0.66; N 0.01 -2.08 -0.20; N 2.32 -0.19 0.88; N -0.67 0.25 -2.67; Ta 2.15 -1.77 -0.31; Ta -2.02 -1.77 1.15; Ta -0.57 2.86 -0.19; N -2.22 1.97 -0.73; Ta 1.27 0.98 -2.66; Ta 2.26 2.10 0.96; N 2.71 -0.06 -1.81; N 0.77 2.70 2.14"}, "hops": [{"top_eV": 4.24, "neighbours_at_the_top_Å": "N 2.07, N 2.11, N 2.18, N 2.54, Ta 2.80", "next_site_eV": 2.3, "neighbours_there_Å": "N 2.19, N 2.26, N 2.26, N 2.31, N 2.41", "guest_moves_Å": 4.6, "film's_largest_move_Å": 0.5, "lesser_sites_passed": 3}, {"top_eV": 3.55, "neighbours_at_the_top_Å": "N 1.99, N 2.09, N 2.53, N 2.59, N 2.65, Ta 2.92", "next_site_eV": 1.87, "neighbours_there_Å": "N 2.11, N 2.18, N 2.25, N 2.31, N 2.41, N 2.70", "guest_moves_Å": 3.9, "film's_largest_move_Å": 1.0, "lesser_sites_passed": 2}, {"top_eV": 4.02, "neighbours_at_the_top_Å": "N 2.05, N 2.10, N 2.30, N 2.31", "next_site_eV": 2.47, "neighbours_there_Å": "N 2.11, N 2.13, N 2.13, N 2.30, N 2.69", "guest_moves_Å": 3.4, "film's_largest_move_Å": 1.9, "lesser_sites_passed": 5}, {"top_eV": 3.9, "neighbours_at_the_top_Å": "N 2.12, N 2.12, N 2.19, N 2.24, N 2.37, N 2.51", "next_site_eV": 1.89, "neighbours_there_Å": "N 2.08, N 2.14, N 2.21, N 2.32, N 2.38", "guest_moves_Å": 0.9, "film's_largest_move_Å": 1.8, "lesser_sites_passed": 2}, {"top_eV": 4.36, "neighbours_at_the_top_Å": "N 2.11, N 2.17, N 2.19, N 2.21, N 2.58", "next_site_eV": 3.11, "neighbours_there_Å": "N 2.08, N 2.21, N 2.27, N 2.34, N 2.41", "guest_moves_Å": 2.5, "film's_largest_move_Å": 2.1, "lesser_sites_passed": 5}, {"top_eV": 4.47, "neighbours_at_the_top_Å": "N 2.04, N 2.05, N 2.09, N 2.49", "next_site_eV": 3.83, "neighbours_there_Å": "N 2.15, N 2.15, N 2.19, N 2.23, N 2.25", "guest_moves_Å": 3.1, "film's_largest_move_Å": 0.7}], "film's_bonds_changed_at_the_end": {"broken": {"Ta–N": 5}, "made": {"Ta–N": 8}}, "lasting_change_in_the_film_eV": 0.44}}, "cell 2": {"search": "8 paths that a learned potential proposed, 291 pulls and 20 bands met 122 sites and 55 converged saddles, in 15,904 force calls, of which the last 5,012 gained little or nothing.", "barrier_eV": {"r²SCAN": 3.53, "r²SCAN+rVV10": 3.48, "PBEsol": 2.99, "HSE06": 3.52, "DD-PBE0": 3.3}, "r²SCAN": {"lowest_site": {"film's_bonds_changed": {"broken": {"Ta–N": 1}, "made": {"Ta–N": 1}}, "neighbours_Å": "N 2.16, N 2.16, N 2.16, N 2.24, N 2.33, Ta 3.45", "guest's_Bader_charge_e": 1.68, "cell's_moment_μB": 0, "film's_strain_energy_eV": 2.4, "atoms_within_3.6_Å_of_the_guest_xyz": "N 0.52 1.08 1.79; N 1.82 -0.88 -0.75; N -0.63 -2.06 -0.20; N 0.80 1.59 -1.36; N -1.63 0.19 -1.65; N 1.01 -1.93 1.96; Ta 2.56 0.66 -1.70; Ta -2.66 -1.65 -0.45; Ta 2.03 -2.58 0.11; Ta -1.07 2.09 -2.31; N -2.49 0.40 2.22; Ta 2.31 2.04 1.35; Ta 1.12 -0.39 3.22; Ta -3.08 1.41 0.66; Ta -0.73 -3.07 1.44"}, "highest_top": {"distance_from_the_lowest_site_Å": 4.8, "film's_bonds_changed_since_then": {"broken": {"Ta–N": 4}, "made": {"Ta–N": 7}}, "neighbours_Å": "N 2.09, N 2.14, N 2.22, N 2.25, N 2.52, Ta 2.94", "guest's_Bader_charge_e": 1.63, "cell's_moment_μB": 0, "film's_strain_energy_eV": 4.57, "atoms_within_3.6_Å_of_the_guest_xyz": "N -0.29 -0.09 -2.07; N 0.86 0.31 1.94; N -1.65 -0.01 1.49; N -0.38 -2.21 -0.06; N -0.35 2.46 0.42; N 2.59 1.08 -0.60; Ta 1.69 2.29 0.72; Ta -2.37 -1.86 0.49; N 2.35 -1.14 -1.63; Ta 1.55 -2.66 -0.36; Ta -0.70 1.88 2.38; Ta 1.52 0.44 -2.73; N -2.93 -0.69 -1.02; Ta -0.64 -0.85 3.00; Ta -2.12 0.59 -2.46"}, "hops": [{"top_eV": 0.87, "top_is": "the highest point of a pull or a band, as no saddle converged", "neighbours_at_the_top_Å": "N 2.11, N 2.15, N 2.23, N 2.32, N 2.46, N 2.60", "next_site_eV": 0.29, "neighbours_there_Å": "N 2.15, N 2.15, N 2.17, N 2.24, N 2.24", "guest_moves_Å": 0.1, "film's_largest_move_Å": 0.7, "lesser_sites_passed": 1}, {"top_eV": 2.97, "neighbours_at_the_top_Å": "N 2.00, N 2.10, N 2.36, N 2.47, Ta 2.85", "next_site_eV": 1.84, "neighbours_there_Å": "N 2.05, N 2.14, N 2.21, N 2.26, N 2.55", "guest_moves_Å": 4.6, "film's_largest_move_Å": 0.9, "lesser_sites_passed": 1}, {"top_eV": 3.53, "neighbours_at_the_top_Å": "N 2.09, N 2.14, N 2.22, N 2.25, N 2.52, Ta 2.94", "next_site_eV": 1.38, "neighbours_there_Å": "N 1.99, N 2.01, N 2.13, N 2.23", "guest_moves_Å": 3.9, "film's_largest_move_Å": 2.1, "lesser_sites_passed": 2}, {"top_eV": 2.66, "neighbours_at_the_top_Å": "N 2.07, N 2.08, N 2.30, N 2.31, N 2.60", "next_site_eV": 0.06, "neighbours_there_Å": "N 2.10, N 2.12, N 2.24, N 2.28, N 2.42", "guest_moves_Å": 2.1, "film's_largest_move_Å": 2.2, "lesser_sites_passed": 1}, {"top_eV": 0.71, "neighbours_at_the_top_Å": "N 2.11, N 2.16, N 2.21, N 2.45, N 2.57", "next_site_eV": 0.12, "neighbours_there_Å": "N 2.09, N 2.20, N 2.27, N 2.37, N 2.46", "guest_moves_Å": 0.5, "film's_largest_move_Å": 1.2, "lesser_sites_passed": 1}, {"top_eV": 3.17, "top_is": "the highest point of a pull or a band, as no saddle converged", "neighbours_at_the_top_Å": "N 2.00, N 2.08, N 2.09, N 2.35", "next_site_eV": 1.06, "neighbours_there_Å": "N 2.15, N 2.15, N 2.21, N 2.26, N 2.42, Ta 3.22", "guest_moves_Å": 5.4, "film's_largest_move_Å": 1.4, "lesser_sites_passed": 2}], "film's_bonds_changed_at_the_end": {"broken": {"Ta–N": 9}, "made": {"Ta–N": 12}}, "lasting_change_in_the_film_eV": 1.09}}}, "doubts": ["Some of these results are doubtful; see the notes after them."], "notes_on_the_results": {"doubts": ["In cell 2 the guest leaves the film damaged, so a lower way probably exists, which may be a collective one."]}, "run_times": ["further relaxations at one charge, in r²SCAN at the searches' cutoff, in our DFT code, 2 runs (113 atoms): 1,099 to 1,673 s each on 8 vCPUs (AMD EPYC).", "a stretch of the search for hops, in r²SCAN at the searches' cutoff, in our DFT code, 6 runs (113 atoms): 3 to 8,251 s each on 16 vCPUs (AMD EPYC, AMD EPYC 9755, Intel Xeon).", "searches for saddles and their ends with a learned potential, and not DFT, 4 runs (113 atoms): 739 to 1,006 s each on one shared H100.", "saddles from proposed paths, in r²SCAN at the searches' cutoff, in our DFT code, 2 runs (113 atoms): 3,539 to 18,025 s each on 8 vCPUs (AMD EPYC 9755, Intel Xeon).", "single points in r²SCAN, with the search for lower states, in our DFT code, 8 runs (112 to 113 atoms): 223 to 1,073 s each on 8 vCPUs (AMD EPYC 9755, Intel Xeon Platinum 8259CL).", "single points in r²SCAN, then r²SCAN+rVV10, then PBEsol, with the search for lower states, in our DFT code, 5 runs (113 atoms): 220 to 275 s each on 8 vCPUs (AMD EPYC 9755).", "single points in HSE06, then DD-PBE0, with the search for lower states, in our DFT code, 5 runs (113 atoms): 18 to 25 s each on one H100.", "relaxations of the film with the guest taken out, in r²SCAN at the searches' cutoff, in our DFT code, 2 runs (112 atoms): 301 to 359 s each on 4 vCPUs (AMD EPYC 9755).", "bands that could complete a lower chain, in r²SCAN at the searches' cutoff, in our DFT code, 2 runs (113 atoms): 24 to 38 s each on one H100.", "a stretch of the search for hops, in r²SCAN at the searches' cutoff, in our DFT code (113 atoms): 611 s on one H100."]}